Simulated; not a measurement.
{"formula": "KTl2MgF5", "space_group": "Immm", "property": "Bader charges", "method": {"name": "r²SCAN, with Bader's analysis of the density", "program": "our DFT code", "known_error": "In our tests on over 100 crystals, our DFT code's and VASP's mean charges of an element differed by 0.01 e in the median, and by about 0.3 e at most, in perchlorates, where our DFT code's match a calculation with all the electrons."}, "notes": ["A Bader charge is not an oxidation state: in a salt it's usually smaller, and in an alloy it also counts how the atoms share the space.", "Our own script averages the atoms' charges, and gives any maximum of the density on a bond between two like atoms of a non-metal or metalloid to those atoms.", "The values leave out spin–orbit coupling.", "The remaining notes are on the crystal's structure and ground state.", "Without spin–orbit coupling, the gap in r²SCAN of a halide of Tl or Pb is typically about 10% too narrow.", "With spin–orbit coupling a gap in r²SCAN is usually too narrow, so it needn't be nearer the real one than the gap without."], "structure": {"cell": {"a": 3.884, "b": 6.016, "c": 13.283}, "sites": [["K", "2a", 0, 0, 0], ["Tl", "4j", 0.5, 0, 0.292], ["Mg", "2c", 0.5, 0.5, 0], ["F", "2d", 0.5, 0, 0.5], ["F", "8l", 0, 0.232, 0.3928]], "relaxed_in": "r²SCAN", "starting_structure": "a calculated one from the Alexandria database"}, "values": {"mean_charges_e": {"K": 0.9, "Tl": 0.83, "Mg": 1.78, "F": -0.87}, "mean_basin_volumes_Å3": {"K": 20.2, "Tl": 28.3, "Mg": 4.3, "F": 14.8}}, "ground_state": {"method": "r²SCAN", "program": "our DFT code", "energy_above_hull_meV_per_atom": 55, "magnetic_order": "none"}, "run_times": {"this_property": ["Our DFT code, r²SCAN single point with Bader charges (9 atoms, 240 k-points): 20 s on 4 vCPUs (Intel Xeon)."]}}